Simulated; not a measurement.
{"title": "Selective deposition: MoO₂Cl₂ [dichlorodioxomolybdenum] on a layer of the inhibitor CF₃COOH [trifluoroacetic acid] on amorphous Al₂O₃ with 7.2 OH per nm²", "layer": {"each_molecule_binds_by": "CF₃COOH + OH* → C₂O₂F₃* + H₂O", "molecules_in_the_full_cell": 4, "molecules_per_nm2": 3.6, "note": "The layer is taken as given here, whether or not it would form and last at a process's temperature."}, "notation": "A star marks what is bound to the surface, and an inhibitor's group is written as its formula in square brackets.", "series": [{"series": "Selective deposition: MoO₂Cl₂ [dichlorodioxomolybdenum] on a layer of CF₃COOH [trifluoroacetic acid] on each surface", "what_changes": "the surface"}, {"series": "Selective deposition: each precursor on a layer of CF₃COOH [trifluoroacetic acid] on amorphous Al₂O₃ with 7.2 OH per nm²", "what_changes": "the precursor"}, {"series": "Selective deposition: MoO₂Cl₂ [dichlorodioxomolybdenum] on a layer of each inhibitor on amorphous Al₂O₃ with 7.2 OH per nm²", "what_changes": "the inhibitor"}], "method": {"slab": "The slab was cut from a glass that the learned potential PET-MAD-S 1.6 quenched from the melt, and that r²SCAN+rVV10 relaxed to zero stress. Its lower part is held, and carries three split water molecules. That potential placed the water, and annealed the slab, and r²SCAN+rVV10 then chose among several forms. Learned potentials proposed the layer's packing. For this record DFT relaxed all but the 52 held atoms of the slab's 131 (Al₃₆C₈H₁₀O₆₅F₁₂), in a periodic cell of 10.36 by 10.70 Å at 90° (1.11 nm²) that is 27.5 Å high. Those atoms and that height are the full layer's.", "dft": "Plane-wave PAW DFT, with a cutoff of 570 eV (around which the plane waves fade out), the Γ point alone, Gaussian smearing of 0.01 eV and a dipole correction. Each gas is one molecule in a box, at the same cutoff. Structures were converged on r²SCAN+rVV10's own forces, to 0.05 eV/Å, or at worst 0.1, unless a doubt says otherwise, by our optimiser, in which a learned potential only chooses the next point. Each energy is then a single point with a search for lower electronic states, magnetic ones included. The values in HSE06-D3(BJ), optB88-vdW, rev-vdW-DF2 and ωB97M-V are such single points on r²SCAN+rVV10's structures, and not those methods' own minima or saddles.", "search": "The structures were proposed by the potential PET-MAD (PET-MAD-S 1.6, learned from r²SCAN without spin), with D3(BJ) added. For binding, the whole precursor was dropped on the layer from up to 32 starts, and the lowest were briefly annealed with the layer. A reaction's own start counts as bound too, unless the potential's way in to it has a hump that would hinder it. A lower start behind such a hump is noted, or listed as a reaction if it binds by over 1.8 eV. Each search's energies count from the lowest, in DFT, of a few forms of the layer alone, among them any lower one that it had itself made. These reactions were searched, unless a note says otherwise: up to three sorts with the face itself, at the roomiest places that the layer leaves, and the likeliest of a few sorts of attack on the inhibitor. For each, the precursor was lowered into the layer from up to 32 starts, held with its bonds half made, and annealed. The lowest structures were climbed to saddles, or scanned along those bonds. Where the top was low, the precursor was also drawn back out by stages, to look for a higher point on its way in. DFT then converged the best path's top and its products, but didn't follow the path between them. A saddle has a negative curvature in DFT along the reacting bonds, and may have soft unstable motions besides. Where none was reached, the top is a structure that springs held, without the springs' energy, which can lie above or below the true saddle. Where the way in has a top too, the values are for the one whose free energy at 500 K is estimated to be higher, and each rate takes whichever is higher by its own method and temperature. A second learned potential also annealed some of the best structures, and its structure is used where DFT found that clearly lower. A lower pose or path, or another reaction altogether, may exist.", "states": "All of these are r²SCAN+rVV10's, unless a key names another method. An atom's number is its place in the cell, and a bonded neighbour is any atom within about 1.3 times the sum of the covalent radii, which at a saddle can be a mere contact. Energies count from the surface before the step, with any arriving gas far away. A slab's gap and edges are those of the whole thin slab at its k-points, surface states and underside included, so they aren't the material's own. The dipole is the whole cell's, and is positive where its positive end is on top. The room above a site is the mean distance to the inhibitors' nearest heavy atom from points 1.5, 3 and 4.5 Å above it, each counted up to 6 Å. Positions are those of the precursor and the atoms that hold it, with the vacuum along +z.", "rates": "Rates are by transition-state theory, from each named method's energies on r²SCAN+rVV10's structures, with a value for each temperature. The spread is the range of the methods' logarithms. rev-vdW-DF2 and optB88-vdW are close kin, so their agreement shows little. Gases are ideal, with their translation, rigid rotation, symmetry number and spin. Calculated vibrations are r²SCAN+rVV10's harmonic ones, of the whole molecule and of the surface's light atoms that it engages. A small imaginary one counts as real, and any under 50 cm⁻¹ is raised to that. Estimated vibrations come from a rule of ours, which turns a gas's rigid motions into soft vibrations and is fitted to calculated ones, so their prefactors are only typical ones. On 919 calculated states, most of them outside that fit, it misses the free energy's thermal part by 12% on average (about 13-fold in a rate at 280 °C), and by far more with bulky ligands, so it's shifted to match a like calculated state where there is one. Every site is taken to cover 0.2 nm², to match the calculated one, to ignore its neighbours and to trap each molecule that strikes it while it's empty. Desorption follows from that by detailed balance. “At once” marks a constant over kT/h, about 10¹³ s⁻¹, where this theory fails and no spread is given. A reaction's rate is how fast an unreacted site is converted for good, if that were its only reaction. A product can fall back until its by-product leaves, or until a further step uses it up, which is assumed to take a second. Only the time that a site spends unreacted is counted, so a rate can exceed that step's. The rate includes the wait for a molecule, so it can't exceed the collisions, and methods that all reach that limit may still differ on the barrier. Tunnelling, other conformers and a weakly bound molecule's free gliding are left out, so the spread isn't the whole error. These are single steps on an ideal face, and not rates of growth."}, "known_errors": ["This method's transition states missed our check against measurements: r²SCAN+rVV10 put 18 of 19, mostly of small molecules on silicon and metals, lower against the gas than experiments do, and was off by 0.38 eV on average (76% of their mean size, or 3.7 decades in a rate at 250 °C), and rev-vdW-DF2 by 0.30 eV (59%). A second check judged r²SCAN+rVV10's mean errors by pass marks that we fixed beforehand. Its measurements are mostly of small molecules, and its desorptions mostly of weakly bound ones, near 200 K. The 55 free-energy barriers to desorption from metals were 22% off, mostly too high, which passes, but is no better than guessing one value for all (rev-vdW-DF2 was 30% off, mostly too low, and misses). Without Au and Ag r²SCAN+rVV10's error is 32%, which would miss. The 31 on bare oxides and graphite were 18% off, which passes (rev-vdW-DF2 was 29% off, and misses). The 20 prefactors of desorption were 1.5 decades off, mostly too high, which only just passes, but is no better than guessing one value for all. The 16 free-energy barriers to a first reaction on metals were 26% off, mostly too low, which misses (rev-vdW-DF2 was 26% off, mostly too low, and misses). The 14 free-energy barriers to a layer's decomposition on metals were 51% off, mostly too high, which misses, and is no better than guessing one value for all (rev-vdW-DF2 was 50% off, and misses). The worst was four times too high, in a perfect layer that left its fragments no free site, and 3 more layers gave no value. The 10 chances that a precursor reacts at a collision were 4.2 decades off, too high in 8, which misses, and is no better than guessing one value for all (rev-vdW-DF2 was 4.0 decades off, too high in 8, and misses). About half of those references are our estimates from the dose that saturates a face, whereas the calculation is for its best site. The 12 chances that H₂ or CH₄ reacts at a collision with a metal were 1.6 decades off, too high in 12, which passes (rev-vdW-DF2 was 1.0 decades off, too high in 10, and passes). The 43 full layers' densities were 27% off, which misses. On metals the outcome was right for 42 of 43 molecules that react on heating, and 18 of 27 that leave whole, which misses. Another 5 of its slowest cases hadn't ended. No rate was checked for a precursor of Mo, Ru or Hf, on a native oxide, or for any precursor on a layer.", "The layer is one packing in a small periodic cell, on an ideal slab, and a missing molecule repeats in every cell. A real layer has a range of gaps, and boundaries and dirt, and can spread aside to make room. A co-reactant can also change it, as by hydrolysing a silane's remaining ligands. So these numbers don't say whether a real film grows. No barrier in a layer has been checked against a measurement.", "Forty cases on layers were searched again, from another seed and with twice the effort. In r²SCAN+rVV10, 76 bound states moved by 0.06 eV on average (5% of the binding), and three were lower by 0.2 to 0.9 eV. 126 reactions' tops moved by 0.15 eV (13% of their mean distance from the gas's level): 12 were lower by 0.2 to 1.3 eV, and 14 higher by 0.2 to 1.0. So the fastest rate at 250 °C moved over a hundredfold on 17 of 75 faces. Both searches share their potentials and their rules for sites, and can miss the same path.", "Outside the rates, energies are electronic ones, extrapolated to no smearing, with no zero-point, thermal or entropy terms and no spin–orbit coupling. They hold for this slab and coverage, and the slab's size wasn't varied for this case.", "These are calculated steps on ideal slabs, and no forecast of whether or where a film grows, even where the methods agree. A rule that we built on such steps called 22 of 50 published cases of selective deposition rightly (44%), where always saying “no selectivity” gets 25.", "The Al₂O₃ slab isn't in its lowest form. The values here count from the slab as it was prepared, unless they say otherwise."], "doubts": ["This is one patch of 1.1 nm² of one glass, whose sites differ from each other and from other patches'."], "on_the_full_layer": {"doubts": ["Some of these results are doubtful; see the notes after them."], "the_layer_alone": {"room_above_the_roomiest_site_Å": 3.0, "gap_eV": {"r²SCAN+rVV10": 4.69, "HSE06-D3(BJ)": 5.76}, "band_edges_from_the_vacuum_eV": {"r²SCAN+rVV10": {"highest_filled": -8.15, "lowest_empty": -3.46}, "HSE06-D3(BJ)": {"highest_filled": -9.02, "lowest_empty": -3.26}}, "dipole_e_Å": -1.07}, "binding": {"value": {"quantity": "adsorption energy of the whole precursor, which is negative where it binds", "eV": {"r²SCAN+rVV10": -0.79, "HSE06-D3(BJ)": -0.71, "optB88-vdW": -0.81, "rev-vdW-DF2": -0.49, "ωB97M-V": -0.77}, "agreement": "The slab's 5 methods with dispersion agree on the sign, and span 0.32 eV, or 41% of r²SCAN+rVV10's value."}, "held_by": "bonding of its O to the face's Al", "shortest_distances_Å": {"its O to the face's Al": 2.06}, "height_of_its_Mo_above_the_undisturbed_layer's_highest_heavy_atom_Å": -1.4, "bader_charge_of_the_bound_molecule_e": 0.02}, "reactions": [{"sort": "exchange of its Cl with the face's O–H", "equation": "O–H* + MoO₂Cl₂ → O–MoO₂Cl* + HCl", "outcome": "DFT converged a saddle. On the way in between the inhibitors, the potential found no hump that lay above both its own top of the reaction and a level 1.1 eV under the gas.", "doubts": ["Some of these results are doubtful; see the notes after them."], "values": [{"quantity": "energy of the saddle, from the layer and the gas apart", "eV": {"r²SCAN+rVV10": 0.68, "HSE06-D3(BJ)": 0.82, "optB88-vdW": 0.66, "rev-vdW-DF2": 0.97, "ωB97M-V": 0.76}, "agreement": "The slab's 5 methods with dispersion agree on the sign, and span 0.31 eV, or 46% of r²SCAN+rVV10's value."}, {"quantity": "barrier, from the bound precursor to the saddle", "eV": {"r²SCAN+rVV10": 1.47, "HSE06-D3(BJ)": 1.53, "optB88-vdW": 1.47, "rev-vdW-DF2": 1.46, "ωB97M-V": 1.53}, "agreement": "The slab's 5 methods with dispersion span 0.07 eV, or 5% of r²SCAN+rVV10's value."}, {"quantity": "reaction energy with all the products on the surface, from the layer and the gas apart", "eV": {"r²SCAN+rVV10": -0.19, "HSE06-D3(BJ)": 0.08, "optB88-vdW": -0.15, "rev-vdW-DF2": 0.14, "ωB97M-V": -0.03}, "agreement": "The slab's 5 methods with dispersion disagree on the sign, and span 0.33 eV, or 174% of r²SCAN+rVV10's value."}, {"quantity": "reaction energy with its last product in the gas, from the layer and the gas apart", "eV": {"r²SCAN+rVV10": 0.13, "HSE06-D3(BJ)": 0.09, "optB88-vdW": 0.14, "rev-vdW-DF2": 0.39, "ωB97M-V": 0.09}, "agreement": "The slab's 5 methods with dispersion agree on the sign, and span 0.30 eV, or 231% of r²SCAN+rVV10's value."}], "notes": ["HSE06-D3(BJ)'s values are less sure, since the program warned of the reaction's top (dispersion reference change)."], "states": [{"state": "the reaction's top", "energy_eV": 0.68, "lengths_Å": {"H100–Cl136": 1.38, "Mo132–O71": 2.01, "O71–H100": 1.49, "Mo132–O78": 2.99, "Mo132–Cl136": 2.8}, "height_of_its_Mo_above_the_undisturbed_layer's_highest_heavy_atom_Å": -2.6, "other_changes_among_the_surface's_own_bonds": "Al80–O113 formed", "bonded_neighbours_Å": {"O71": "Al88 1.91, Al89 1.97, Mo132 2.01", "O78": "Al72 1.74, Al65 1.74, Al89 1.92", "H100": "Cl136 1.38", "Mo132": "O133 1.67, O134 1.72, O71 2.01, O125 2.52, Cl135 2.26, Cl136 2.80", "Cl136": "H100 1.38, Mo132 2.80"}, "bader_charges_e": {"O71": -1.42, "O78": -1.72, "H100": 0.45, "Mo132": 2.58, "Cl136": -0.45}, "gap_eV": {"r²SCAN+rVV10": 2.24, "HSE06-D3(BJ)": 3.44}, "dipole_e_Å": -0.68}, {"state": "the products on the surface", "energy_eV": -0.19, "lengths_Å": {"H100–Cl136": 1.67, "Mo132–O71": 1.94, "O71–H100": 3.32, "Mo132–O78": 3.4, "Mo132–Cl136": 2.62}, "height_of_its_Mo_above_the_undisturbed_layer's_highest_heavy_atom_Å": -2.4, "bonded_neighbours_Å": {"O71": "Al88 1.83, Al89 1.95, Mo132 1.94", "O78": "Al72 1.74, Al65 1.74, Al89 1.93", "H100": "O113 1.10, Cl136 1.67", "Mo132": "O133 1.70, O134 1.74, O71 1.94, O127 2.37, Cl135 2.29, Cl136 2.62", "Cl136": "H100 1.67, Mo132 2.62"}, "bader_charges_e": {"O71": -1.42, "O78": -1.71, "H100": 0.61, "Mo132": 2.65, "Cl136": -0.6}, "gap_eV": {"r²SCAN+rVV10": 2.67, "HSE06-D3(BJ)": 3.66}, "dipole_e_Å": -0.87}, {"state": "the surface without what leaves", "energy_eV": 0.13, "lengths_Å": {"Mo132–O71": 1.81, "Mo132–O78": 3.59}, "height_of_its_Mo_above_the_undisturbed_layer's_highest_heavy_atom_Å": -2.4, "other_changes_among_the_surface's_own_bonds": "Al80–O113 formed", "bonded_neighbours_Å": {"O71": "Mo132 1.81, Al88 1.88, Al89 2.23", "O78": "Al72 1.75, Al65 1.76, Al89 1.88", "Mo132": "O133 1.68, O134 1.74, O71 1.81, Cl135 2.23"}, "bader_charges_e": {"O71": -1.26, "O78": -1.71, "Mo132": 2.6}, "gap_eV": {"r²SCAN+rVV10": 2.96, "HSE06-D3(BJ)": 4.13}, "dipole_e_Å": -0.77}], "positions_Å": {"the reaction's top": "Al65 5.23 6.12 14.23; O71 8.88 6.88 15.97; Al72 7.12 8.49 13.82; O78 6.58 7.11 14.72; Al88 9.97 7.07 14.42; Al89 7.62 5.57 15.19; H100 9.81 6.27 16.97; O125 8.77 9.50 17.05; Mo132 7.64 7.29 17.51; O133 6.43 8.39 17.12; O134 6.93 5.76 17.18; Cl135 7.56 7.58 19.75; Cl136 10.09 6.20 18.32"}, "notes_on_the_results": {"doubts": ["Its saddle wasn't followed down to the reactants and the products.", "Bonds that the equation doesn't show have changed in the products on the surface (H100–O113 formed), and its energy includes that."]}}, {"sort": "an attack at the O that anchors the inhibitor, with a ligand going to the face's Al", "equation": "[C₂F₃O₂]* + MoO₂Cl₂ → Cl* + [C₂F₃O₂]MoO₂Cl*", "outcome": "DFT converged a saddle, which in the learned potential leads from the whole precursor to the products. On the way in between the inhibitors, the potential found no hump that lay above both its own top of the reaction and a level 1.1 eV under the gas.", "doubts": ["Some of these results are doubtful; see the notes after them."], "values": [{"quantity": "energy of the saddle, from the layer and the gas apart", "eV": {"r²SCAN+rVV10": 0.67, "HSE06-D3(BJ)": 0.76, "optB88-vdW": 0.57, "rev-vdW-DF2": 0.85, "ωB97M-V": 0.59}, "agreement": "The slab's 5 methods with dispersion agree on the sign, and span 0.28 eV, or 42% of r²SCAN+rVV10's value."}, {"quantity": "barrier, from the bound precursor to the saddle", "eV": {"r²SCAN+rVV10": 1.46, "HSE06-D3(BJ)": 1.46, "optB88-vdW": 1.37, "rev-vdW-DF2": 1.34, "ωB97M-V": 1.37}, "agreement": "The slab's 5 methods with dispersion span 0.12 eV, or 8% of r²SCAN+rVV10's value."}, {"quantity": "reaction energy with all the products on the surface, from the layer and the gas apart", "eV": {"r²SCAN+rVV10": 0.28, "HSE06-D3(BJ)": 0.32, "optB88-vdW": 0.22, "rev-vdW-DF2": 0.51, "ωB97M-V": 0.23}, "agreement": "The slab's 5 methods with dispersion agree on the sign, and span 0.29 eV, or 104% of r²SCAN+rVV10's value."}], "states": [{"state": "the reaction's top", "energy_eV": 0.67, "lengths_Å": {"Mo132–O104": 2.26, "Cl135–Al75": 2.42, "Mo132–Cl135": 2.55, "O104–Al75": 2.36}, "height_of_its_Mo_above_the_undisturbed_layer's_highest_heavy_atom_Å": -0.7, "bonded_neighbours_Å": {"Al75": "O90 1.78, O77 1.87, O118 1.88, O79 1.89, O104 2.36, Cl135 2.42", "O104": "C105 1.28, Mo132 2.26, Al75 2.36", "Mo132": "O134 1.67, O133 1.68, O104 2.26, Cl136 2.25, Cl135 2.55", "Cl135": "Al75 2.42, Mo132 2.55"}, "bader_charges_e": {"Al75": 2.58, "O104": -1.27, "Mo132": 2.52, "Cl135": -0.69}, "gap_eV": {"r²SCAN+rVV10": 3.26, "HSE06-D3(BJ)": 4.43}, "dipole_e_Å": -1.12}, {"state": "the products on the surface", "energy_eV": 0.28, "lengths_Å": {"Mo132–O104": 2.06, "Cl135–Al75": 2.2, "Mo132–Cl135": 3.09, "O104–Al75": 4.62}, "height_of_its_Mo_above_the_undisturbed_layer's_highest_heavy_atom_Å": -0.2, "bonded_neighbours_Å": {"Al75": "O90 1.76, O77 1.85, O79 1.88, O118 1.89, Cl135 2.20", "O104": "C105 1.27, Mo132 2.06", "Mo132": "O133 1.67, O134 1.68, O104 2.06, O127 2.30, Cl136 2.26", "Cl135": "Al75 2.20"}, "bader_charges_e": {"Al75": 2.58, "O104": -1.26, "Mo132": 2.6, "Cl135": -0.79}, "gap_eV": {"r²SCAN+rVV10": 3.45, "HSE06-D3(BJ)": 4.64}, "dipole_e_Å": -1.24}], "notes_on_the_results": {"doubts": ["Its product's acid group has another O that could also bond to the Mo. That chelate wasn't searched for, and may be lower.", "Bonds that the equation doesn't show have changed in the products on the surface (Al63–O106 parted), and its energy includes that."]}}], "rates": {"celsius": [250, 400, 550], "gas_pressure_Pa": 10, "log10_collisions_with_a_site_per_second": [4.2, 4.2, 4.1], "the_whole_molecule": {"vibrations": "estimated", "entropy_of_adsorption_J_per_mol_K_at_400_C_and_1_bar": -188, "desorption": {"log10_prefactor_per_second_at_400_C": 17.7, "arrhenius_activation_energy_eV_at_400_C": {"r²SCAN+rVV10": 0.77, "optB88-vdW": 0.79, "HSE06-D3(BJ)": 0.69, "ωB97M-V": 0.76}, "log10_rate_constant_per_second": {"r²SCAN+rVV10": [10.3, 12.0, 13.0], "rev-vdW-DF2": ["at once", "at once", "at once"], "optB88-vdW": [10.1, 11.8, 12.9], "HSE06-D3(BJ)": [11.1, 12.6, "at once"], "ωB97M-V": [10.4, 12.1, 13.1]}}, "log10_share_of_sites_taken_if_it_did_not_react": {"r²SCAN+rVV10": [-6.1, -7.8, -8.9], "rev-vdW-DF2": [-8.9, -10.0, -10.7], "optB88-vdW": [-5.9, -7.7, -8.8], "HSE06-D3(BJ)": [-6.8, -8.4, -9.4], "ωB97M-V": [-6.2, -7.9, -9.0], "spread": [3.0, 2.3, 1.9]}}, "reactions": [{"equation": "O–H* + MoO₂Cl₂ → O–MoO₂Cl* + HCl", "vibrations": "calculated and estimated", "over_its_transition_state_from_the_bound_molecule": {"log10_prefactor_per_second_at_400_C": 13.2, "arrhenius_activation_energy_eV_at_400_C": {"r²SCAN+rVV10": 1.47, "rev-vdW-DF2": 1.46, "optB88-vdW": 1.47, "HSE06-D3(BJ)": 1.53, "ωB97M-V": 1.54}, "log10_rate_constant_per_second": {"r²SCAN+rVV10": [-1.0, 2.2, 4.2], "rev-vdW-DF2": [-0.8, 2.3, 4.3], "optB88-vdW": [-0.9, 2.2, 4.2], "HSE06-D3(BJ)": [-1.5, 1.7, 3.8], "ωB97M-V": [-1.6, 1.7, 3.8], "spread": [0.8, 0.6, 0.5]}}, "log10_reverse_rate_constant_per_second": {"r²SCAN+rVV10": [4.4, 6.4, 7.6], "rev-vdW-DF2": [4.8, 6.7, 7.9], "optB88-vdW": [5.0, 6.8, 8.0], "HSE06-D3(BJ)": [5.7, 7.3, 8.4], "ωB97M-V": [5.2, 7.0, 8.1], "spread": [1.3, 0.9, 0.8]}, "desorption_of_its_by_product": {"log10_rate_constant_per_second": {"r²SCAN+rVV10": [12.7, "at once", "at once"], "rev-vdW-DF2": ["at once", "at once", "at once"], "optB88-vdW": [12.9, "at once", "at once"], "HSE06-D3(BJ)": ["at once", "at once", "at once"], "ωB97M-V": ["at once", "at once", "at once"]}}, "log10_chance_that_a_colliding_molecule_reacts_before_it_leaves": {"r²SCAN+rVV10": [-11.2, -9.8, -8.8], "rev-vdW-DF2": [-14.0, -11.9, -10.5], "optB88-vdW": [-11.0, -9.6, -8.7], "HSE06-D3(BJ)": [-12.6, -10.8, -9.7], "ωB97M-V": [-12.0, -10.4, -9.3], "spread": [3.0, 2.3, 1.8]}, "log10_rate_per_site_per_second_if_it_were_the_only_reaction": {"r²SCAN+rVV10": [-7.0, -5.6, -4.7], "rev-vdW-DF2": [-9.8, -7.7, -6.4], "optB88-vdW": [-6.8, -5.5, -4.5], "HSE06-D3(BJ)": [-8.4, -6.7, -5.5], "ωB97M-V": [-7.8, -6.2, -5.2], "spread": [3.0, 2.2, 1.9]}}, {"equation": "[C₂F₃O₂]* + MoO₂Cl₂ → Cl* + [C₂F₃O₂]MoO₂Cl*, where the inhibitor's group is in square brackets", "note": "By r²SCAN+rVV10 at 250 °C its product mostly falls back, so its rate rests on the assumed further step, and would be higher if that is quicker.", "vibrations": "estimated", "over_its_transition_state_from_the_bound_molecule": {"log10_prefactor_per_second_at_400_C": 13.2, "log10_rate_constant_per_second": {"r²SCAN+rVV10": [-1.4, 1.9, 3.9], "rev-vdW-DF2": [-0.2, 2.8, 4.7], "optB88-vdW": [-0.5, 2.5, 4.5], "HSE06-D3(BJ)": [-1.4, 1.8, 3.9], "ωB97M-V": [-0.5, 2.6, 4.5], "spread": [1.2, 1.0, 0.8]}}, "log10_rate_per_site_per_second_if_it_were_the_only_reaction": {"r²SCAN+rVV10": [-16.4, -15.8, -15.4], "rev-vdW-DF2": [-18.6, -17.5, -16.8], "optB88-vdW": [-15.8, -15.3, -15.0], "HSE06-D3(BJ)": [-16.8, -16.1, -15.7], "ωB97M-V": [-15.9, -15.4, -15.1], "spread": [2.8, 2.2, 1.8]}}]}, "notes_on_the_results": {"doubts": ["D3's coefficients for Mo switch near these structures, by a step of about 0.12 eV for each such atom, so HSE06-D3(BJ)'s values are less sure."]}}, "on_the_layer_with_one_molecule_missing": {"the_layer_alone": {"room_above_the_roomiest_site_Å": 3.6, "gap_eV": {"r²SCAN+rVV10": 4.6, "HSE06-D3(BJ)": 5.77}, "band_edges_from_the_vacuum_eV": {"r²SCAN+rVV10": {"highest_filled": -7.74, "lowest_empty": -3.14}, "HSE06-D3(BJ)": {"highest_filled": -8.6, "lowest_empty": -2.83}}, "dipole_e_Å": -0.82}, "binding": {"value": {"quantity": "adsorption energy of the whole precursor, which is negative where it binds", "eV": {"r²SCAN+rVV10": -1.2, "HSE06-D3(BJ)": -1.19, "optB88-vdW": -1.16, "rev-vdW-DF2": -0.92, "ωB97M-V": -1.13}, "agreement": "The slab's 5 methods with dispersion agree on the sign, and span 0.28 eV, or 23% of r²SCAN+rVV10's value."}, "held_by": "bonding of its O to the face's Al, bonding of its Mo to the face's O and hydrogen bonding of its O to the face's H", "shortest_distances_Å": {"its O to the face's H": 2.2, "its Mo to the face's O": 2.25, "its O to the face's Al": 1.92}, "height_of_its_Mo_above_the_undisturbed_layer's_highest_heavy_atom_Å": -2.1, "bader_charge_of_the_bound_molecule_e": -0.11}, "reactions": [{"sort": "exchange of its Cl with the face's O–H", "equation": "O–H* + MoO₂Cl₂ → O–MoO₂Cl* + HCl", "outcome": "DFT converged a saddle, which in the learned potential leads from the whole precursor to the products. On the way in between the inhibitors, the potential found no hump that lay above both its own top of the reaction and a level 1.1 eV under the gas.", "values": [{"quantity": "energy of the saddle, from the layer and the gas apart", "eV": {"r²SCAN+rVV10": -0.31, "HSE06-D3(BJ)": -0.37, "optB88-vdW": -0.28, "rev-vdW-DF2": -0.03, "ωB97M-V": -0.37}, "agreement": "The slab's 5 methods with dispersion agree on the sign, and span 0.34 eV, or 110% of r²SCAN+rVV10's value."}, {"quantity": "barrier, from the bound precursor to the saddle", "eV": {"r²SCAN+rVV10": 0.89, "HSE06-D3(BJ)": 0.82, "optB88-vdW": 0.88, "rev-vdW-DF2": 0.89, "ωB97M-V": 0.76}, "agreement": "The slab's 5 methods with dispersion span 0.13 eV, or 15% of r²SCAN+rVV10's value."}, {"quantity": "reaction energy with all the products on the surface, from the layer and the gas apart", "eV": {"r²SCAN+rVV10": -0.65, "HSE06-D3(BJ)": -0.76, "optB88-vdW": -0.65, "rev-vdW-DF2": -0.37, "ωB97M-V": -0.85}, "agreement": "The slab's 5 methods with dispersion agree on the sign, and span 0.48 eV, or 74% of r²SCAN+rVV10's value."}, {"quantity": "reaction energy with its last product in the gas, from the layer and the gas apart", "eV": {"r²SCAN+rVV10": -0.22, "HSE06-D3(BJ)": -0.38, "optB88-vdW": -0.21, "rev-vdW-DF2": -0.03, "ωB97M-V": -0.41}, "agreement": "The slab's 5 methods with dispersion agree on the sign, and span 0.38 eV, or 173% of r²SCAN+rVV10's value."}], "states": [{"state": "the reaction's top", "energy_eV": -0.31, "lengths_Å": {"H100–Cl130": 1.56, "Mo127–O101": 2.07, "O71–H100": 1.19, "Mo127–Cl130": 3.18}, "height_of_its_Mo_above_the_undisturbed_layer's_highest_heavy_atom_Å": -2.4, "bonded_neighbours_Å": {"O71": "H100 1.19, Al88 1.89, Al89 1.90, Mo127 2.21", "H100": "O71 1.19, Cl130 1.56", "O101": "H102 0.99, Al84 1.80, Mo127 2.07", "Mo127": "O129 1.67, O128 1.68, O101 2.07, O71 2.21, Cl131 2.37", "Cl130": "H100 1.56"}, "bader_charges_e": {"O71": -1.49, "H100": 0.53, "O101": -1.4, "Mo127": 2.61, "Cl130": -0.65}, "gap_eV": {"r²SCAN+rVV10": 2.37, "HSE06-D3(BJ)": 3.41}, "dipole_e_Å": -1.18}, {"state": "the products on the surface", "energy_eV": -0.65, "lengths_Å": {"H100–Cl130": 1.3, "Mo127–O101": 2.08, "O71–H100": 2.11, "Mo127–Cl130": 4.12}, "height_of_its_Mo_above_the_undisturbed_layer's_highest_heavy_atom_Å": -2.6, "bonded_neighbours_Å": {"O71": "Al88 1.87, Al89 1.90, Mo127 2.01", "H100": "Cl130 1.30", "O101": "H102 0.98, Al84 1.78, Mo127 2.08", "Mo127": "O129 1.68, O128 1.69, O71 2.01, O101 2.08, Cl131 2.38", "Cl130": "H100 1.30"}, "bader_charges_e": {"O71": -1.5, "H100": 0.34, "O101": -1.4, "Mo127": 2.64, "Cl130": -0.34}, "gap_eV": {"r²SCAN+rVV10": 3.09, "HSE06-D3(BJ)": 4.36}, "dipole_e_Å": -1.03}, {"state": "the surface without what leaves", "energy_eV": -0.22, "lengths_Å": {"Mo127–O101": 2.09}, "height_of_its_Mo_above_the_undisturbed_layer's_highest_heavy_atom_Å": -2.6, "bonded_neighbours_Å": {"O71": "Al88 1.85, Al89 1.89, Mo127 1.98", "O101": "H102 0.98, Al84 1.78, Mo127 2.09", "Mo127": "O129 1.68, O128 1.69, O71 1.98, O101 2.09, Cl131 2.39"}, "bader_charges_e": {"O71": -1.49, "O101": -1.4, "Mo127": 2.65}, "gap_eV": {"r²SCAN+rVV10": 3.16, "HSE06-D3(BJ)": 4.43}, "dipole_e_Å": -0.99}], "positions_Å": {"the reaction's top": "O71 8.90 6.79 15.96; Al84 8.03 10.53 15.70; Al88 9.96 7.05 14.42; Al89 7.62 5.59 15.25; H100 9.68 6.31 16.72; O101 8.85 9.38 16.81; H102 9.79 9.48 17.06; Mo127 7.89 7.76 17.67; O128 6.43 8.56 17.47; O129 8.31 8.02 19.27; Cl130 10.59 6.10 17.97; Cl131 6.97 5.58 17.68"}}, {"sort": "an attack at the O that anchors the inhibitor, with a ligand going to the face's Al", "equation": "[C₂F₃O₂]* + MoO₂Cl₂ → Cl* + [C₂F₃O₂]MoO₂Cl*"}], "rates": {"celsius": [250, 400, 550], "gas_pressure_Pa": 10, "log10_collisions_with_a_site_per_second": [4.2, 4.2, 4.1], "the_whole_molecule": {"vibrations": "estimated", "entropy_of_adsorption_J_per_mol_K_at_400_C_and_1_bar": -202, "desorption": {"log10_prefactor_per_second_at_400_C": 18.5, "arrhenius_activation_energy_eV_at_400_C": {"r²SCAN+rVV10": 1.19, "rev-vdW-DF2": 0.9, "optB88-vdW": 1.14, "HSE06-D3(BJ)": 1.18, "ωB97M-V": 1.11}, "log10_rate_constant_per_second": {"r²SCAN+rVV10": [7.0, 9.6, 11.2], "rev-vdW-DF2": [9.8, 11.7, 13.0], "optB88-vdW": [7.4, 9.9, 11.5], "HSE06-D3(BJ)": [7.1, 9.7, 11.3], "ωB97M-V": [7.7, 10.2, 11.7], "spread": [2.8, 2.1, 1.8]}}, "log10_share_of_sites_taken_if_it_did_not_react": {"r²SCAN+rVV10": [-2.8, -5.4, -7.1], "rev-vdW-DF2": [-5.6, -7.6, -8.8], "optB88-vdW": [-3.2, -5.8, -7.4], "HSE06-D3(BJ)": [-2.9, -5.5, -7.2], "ωB97M-V": [-3.5, -6.0, -7.5], "spread": [2.8, 2.2, 1.7]}}, "reactions": [{"equation": "O–H* + MoO₂Cl₂ → O–MoO₂Cl* + HCl", "vibrations": "calculated and estimated", "over_its_transition_state_from_the_bound_molecule": {"log10_prefactor_per_second_at_400_C": 13.2, "arrhenius_activation_energy_eV_at_400_C": {"r²SCAN+rVV10": 0.89, "rev-vdW-DF2": 0.89, "optB88-vdW": 0.89, "HSE06-D3(BJ)": 0.82, "ωB97M-V": 0.76}, "log10_rate_constant_per_second": {"r²SCAN+rVV10": [4.6, 6.5, 7.8], "rev-vdW-DF2": [4.7, 6.6, 7.8], "optB88-vdW": [4.7, 6.6, 7.8], "HSE06-D3(BJ)": [5.3, 7.1, 8.2], "ωB97M-V": [5.9, 7.5, 8.6], "spread": [1.3, 1.0, 0.8]}}, "log10_reverse_rate_constant_per_second": {"r²SCAN+rVV10": [9.5, 10.3, 10.9], "rev-vdW-DF2": [9.5, 10.3, 10.8], "optB88-vdW": [9.1, 10.0, 10.6], "HSE06-D3(BJ)": [9.0, 9.9, 10.6], "ωB97M-V": [8.2, 9.3, 10.0], "spread": [1.3, 1.0, 0.9]}, "desorption_of_its_by_product": {"log10_rate_constant_per_second": {"r²SCAN+rVV10": [12.4, "at once", "at once"], "rev-vdW-DF2": ["at once", "at once", "at once"], "optB88-vdW": [12.2, 13.1, "at once"], "HSE06-D3(BJ)": [12.8, "at once", "at once"], "ωB97M-V": [12.2, 13.1, "at once"]}}, "log10_chance_that_a_colliding_molecule_reacts_before_it_leaves": {"r²SCAN+rVV10": [-2.4, -3.1, -3.4], "rev-vdW-DF2": [-5.1, -5.2, -5.2], "optB88-vdW": [-2.7, -3.3, -3.7], "HSE06-D3(BJ)": [-1.9, -2.6, -3.1], "ωB97M-V": [-1.8, -2.6, -3.1], "spread": [3.3, 2.6, 2.1]}, "log10_rate_per_site_per_second_if_it_were_the_only_reaction": {"r²SCAN+rVV10": [1.8, 1.1, 0.7], "rev-vdW-DF2": [-0.9, -1.0, -1.1], "optB88-vdW": [1.5, 0.8, 0.4], "HSE06-D3(BJ)": [2.4, 1.5, 1.0], "ωB97M-V": [2.4, 1.5, 1.0], "spread": [3.3, 2.5, 2.1]}}, {"equation": "[C₂F₃O₂]* + MoO₂Cl₂ → Cl* + [C₂F₃O₂]MoO₂Cl*, where the inhibitor's group is in square brackets", "note": "By r²SCAN+rVV10 at 250 °C its product mostly falls back, so its rate rests on the assumed further step, and would be higher if that is quicker.", "vibrations": "estimated", "over_its_transition_state_from_the_bound_molecule": {"log10_prefactor_per_second_at_400_C": 13.2, "log10_rate_constant_per_second": {"r²SCAN+rVV10": [-3.3, 0.4, 2.7], "rev-vdW-DF2": [-2.6, 0.9, 3.2], "optB88-vdW": [-2.9, 0.7, 2.9], "HSE06-D3(BJ)": [-2.3, 1.2, 3.4], "ωB97M-V": [-1.7, 1.6, 3.7], "spread": [1.6, 1.2, 1.0]}}, "log10_rate_per_site_per_second_if_it_were_the_only_reaction": {"r²SCAN+rVV10": [-16.8, -16.3, -16.0], "rev-vdW-DF2": [-18.5, -17.6, -17.0], "optB88-vdW": [-16.5, -16.1, -15.8], "HSE06-D3(BJ)": [-16.0, -15.7, -15.5], "ωB97M-V": [-16.0, -15.7, -15.5], "spread": [2.5, 1.9, 1.5]}}]}}, "run_times": ["annealing of the layer with the learned potential PET-MAD and D3(BJ), 2 runs (126 to 131 atoms): 353 to 760 s each on 16 vCPUs (AMD EPYC, Intel Xeon).", "search for the precursor's poses on the layer with the learned potential PET-MAD and D3(BJ), 2 runs (131 to 136 atoms): 618 to 1,021 s each on 16 vCPUs (AMD EPYC, Intel Xeon).", "search for the precursor's reaction in the layer with the learned potential PET-MAD and D3(BJ), 4 runs (131 to 136 atoms): 1,950 to 4,344 s each on 16 vCPUs (AMD EPYC, Intel Xeon).", "r²SCAN+rVV10 relaxation of a molecule in the DFT code, with the learned potential PET-MAD choosing the steps, 2 runs (2 to 5 atoms): 22 to 24 s each on 8 vCPUs (AMD EPYC).", "r²SCAN+rVV10 single point of a molecule in the DFT code, with a search for lower electronic states, 2 runs (2 to 5 atoms): 28 to 30 s each on 8 vCPUs (AMD EPYC).", "r²SCAN+rVV10 relaxation, with the learned potential PET-MAD choosing the steps, 18 runs (126 to 136 atoms): 27 to 239 s each on 16 vCPUs (AMD EPYC, Intel Xeon).", "anneals by molecular dynamics, and relaxations with a learned potential, and not DFT, 8 runs (131 to 136 atoms): 141 to 230 s each on one shared H100.", "r²SCAN+rVV10 single point, with a search for lower electronic states, 14 runs (126 to 136 atoms): 77 to 245 s each on 16 vCPUs (AMD EPYC, Intel Xeon).", "r²SCAN+rVV10 search for a saddle in the DFT code, with the learned potential PET-MAD choosing the steps, 7 runs (131 to 136 atoms): 59 to 234 s each on 16 vCPUs (AMD EPYC, Intel Xeon).", "rev-vdW-DF2 single point, with a search for lower electronic states, 2 runs (126 to 131 atoms): 33 to 38 s each on 16 vCPUs (AMD EPYC).", "optB88-vdW single point, with a search for lower electronic states, 2 runs (126 to 131 atoms): 47 to 83 s each on 16 vCPUs (AMD EPYC, Intel Xeon).", "HSE06-D3(BJ) single point, with a search for lower electronic states, 2 runs (126 to 131 atoms): 213 to 394 s each on 16 vCPUs (AMD EPYC, Intel Xeon).", "ωB97M-V single point, with a search for lower electronic states, 2 runs (126 to 131 atoms): 530 to 724 s each on 16 vCPUs (AMD EPYC).", "rev-vdW-DF2 single point of a molecule in the DFT code, with a search for lower electronic states, 2 runs (2 to 5 atoms): 21 to 27 s each on 8 vCPUs (AMD EPYC, Intel Xeon).", "optB88-vdW single point of a molecule in the DFT code, with a search for lower electronic states, 2 runs (2 to 5 atoms): 24 to 28 s each on 8 vCPUs (AMD EPYC).", "HSE06-D3(BJ) single point of a molecule in the DFT code, with a search for lower electronic states, 2 runs (2 to 5 atoms): 23 to 42 s each on 8 vCPUs (AMD EPYC).", "ωB97M-V single point of a molecule in the DFT code, with a search for lower electronic states, 2 runs (2 to 5 atoms): 46 to 53 s each on 8 vCPUs (AMD EPYC).", "rev-vdW-DF2 single points on 6 structures in the DFT code, with a search for lower electronic states, 2 runs (131 to 136 atoms): 203 to 267 s each on 16 vCPUs (AMD EPYC).", "optB88-vdW single points on 6 structures in the DFT code, with a search for lower electronic states, 2 runs (131 to 136 atoms): 247 to 938 s each on 16 vCPUs (AMD EPYC, Intel Xeon).", "HSE06-D3(BJ) single points on 6 structures in the DFT code, with a search for lower electronic states, 2 runs (131 to 136 atoms): 1,045 to 3,844 s each on 16 vCPUs (AMD EPYC, Intel Xeon).", "ωB97M-V single points on 6 structures in the DFT code, with a search for lower electronic states, 2 runs (131 to 136 atoms): 3,736 to 4,452 s each on 16 vCPUs (AMD EPYC).", "r²SCAN+rVV10 force constants by finite differences in the DFT code, 4 runs (126 to 136 atoms): 184 to 546 s each on 16 vCPUs (AMD EPYC, Intel Xeon).", "r²SCAN+rVV10 force constants by finite differences in the DFT code (5 atoms): 425 s on 8 vCPUs (Intel Xeon)."]}